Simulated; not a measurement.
{"formula": "SrNb2O6", "space_group": "C2/m", "property": "phonon spectrum", "method": {"name": "harmonic phonons by finite displacements in r²SCAN", "program": "Our DFT code for the forces and phonopy 4.13 for the interpolation, with our own scripts for the force constants and sums", "known_error": "In our tests of r²SCAN on insulators without moments, the highest optical frequency at Γ, without any longitudinal shift, was typically 1.3% from the measured one (91 crystals) and the entropy at 298 K 1.2% (62), with nine in ten within about 6 and 4%, but one soft polar mode was 30% too low."}, "notes": ["The force constants are from frozen waves at 12 distinct wavevectors, on a superlattice that is at least 15 Å across.", "The LO–TO splitting is from Born charges and ε∞ found by perturbation theory in our DFT code with r²SCAN.", "The optical frequencies at Γ are without the shift of the longitudinal modes.", "The sums over the modes are given whether or not the crystal survives to each temperature, and leave out anharmonicity and thermal expansion.", "An instability between the calculated wavevectors could be missed, as could a weak one to a uniform strain.", "The Debye temperature is that of a Debye spectrum with the same mean frequency, and can lie far from the usual one, which rests on the sound waves.", "The dispersion's lines are in the reciprocal axes of the conventional cell, and run from Γ up to the wave that doubles the primitive cell. A point with * is interpolated, which is least sure for the lowest branches, and can make a real mode imaginary. At ζ = 0 the longitudinal modes have their shift for that direction.", "Wavevectors q are in the reciprocal axes of the conventional cell.", "The remaining notes are on the crystal's structure and ground state.", "In a wide-gap oxide of Ti, V, Nb, Ta, Mo or W, the gap in r²SCAN is typically 0 to 15% below the measured edge of absorption, by our tests."], "structure": {"cell": {"a": 9.989, "b": 3.868, "c": 7.539, "beta": 114.58}, "sites": [["Sr", "2a", 0, 0, 0], ["Nb", "4i", 0.1776, 0, 0.6214], ["O", "4i", 0.0153, 0, 0.6775], ["O", "4i", 0.3, 0, 0.4342], ["O", "4i", 0.3266, 0, 0.8626]], "relaxed_in": "r²SCAN", "starting_structure": "a calculated one from the Alexandria database"}, "values": {"has_imaginary_modes": false, "highest_frequency_cm-1": 893, "optical_frequencies_at_gamma_cm-1": [111, 124, 134, 151, 159, 191, 208, 215, 247, 265, 288, 306, 311, 321, 371, 465, 481, 484, 494, 634, 687, 741, 810, 858], "highest_longitudinal_frequency_at_gamma_cm-1": 893, "frequencies_at_zone_boundary_cm-1": {"q = (1, 0, 0)": [52, 76, 85, 94, 112, 139, 151, 184, 196, 197, 232, 244, 249, 285, 311, 313, 325, 435, 468, 472, 479, 486, 634, 727, 765, 866, 870], "q = (1/2, 1/2, 1/2)": [53, 116, 126, 142, 158, 159, 175, 184, 213, 218, 241, 253, 271, 325, 358, 367, 375, 390, 408, 435, 466, 662, 692, 718, 746, 847, 855], "q = (1/2, 1/2, 0)": [55, 90, 113, 149, 162, 175, 175, 188, 195, 222, 245, 252, 272, 328, 350, 370, 377, 389, 414, 424, 469, 650, 691, 733, 752, 845, 853], "q = (0, 0, 1/2)": [62, 75, 87, 90, 93, 135, 149, 179, 191, 203, 245, 249, 265, 293, 301, 310, 315, 376, 462, 482, 482, 548, 634, 721, 736, 864, 886], "q = (1, 0, 1/2)": [63, 79, 86, 106, 123, 128, 135, 186, 187, 208, 237, 250, 256, 283, 311, 315, 329, 412, 465, 474, 479, 503, 634, 749, 805, 811, 870]}, "dispersion_cm-1": {"(ζ, 0, 0)": {"ζ = 0": [0, 0, 0, 111, 134, 136, 159, 159, 191, 208, 233, 247, 265, 306, 311, 321, 367, 375, 465, 481, 484, 494, 634, 741, 807, 858, 876], "ζ = 1/2*": [43, 68, 99, 105, 106, 133, 141, 172, 189, 210, 233, 248, 261, 287, 307, 318, 348, 408, 467, 474, 485, 487, 633, 743, 785, 860, 877], "ζ = 1": [52, 76, 85, 94, 112, 139, 151, 184, 196, 197, 232, 244, 249, 285, 311, 313, 325, 435, 468, 472, 479, 486, 634, 727, 765, 866, 870]}, "(0, ζ, 0)": {"ζ = 0": [0, 0, 0, 112, 124, 134, 151, 159, 191, 208, 215, 265, 274, 288, 311, 321, 361, 371, 465, 484, 494, 634, 687, 741, 767, 810, 858], "ζ = 1/2*": [59, 88, 134, 144, 154, 166, 172, 180, 214, 225, 243, 245, 278, 320, 346, 371, 381, 385, 416, 421, 469, 649, 698, 716, 756, 846, 854], "ζ = 1": [52, 76, 85, 94, 112, 139, 151, 184, 196, 197, 232, 244, 249, 285, 311, 313, 325, 435, 468, 472, 479, 486, 634, 727, 765, 866, 870]}, "(0, 0, ζ)": {"ζ = 0": [0, 0, 0, 111, 130, 134, 159, 165, 191, 208, 233, 247, 265, 294, 306, 311, 321, 378, 465, 481, 484, 546, 634, 718, 741, 858, 889], "ζ = 1/4*": [38, 44, 60, 104, 116, 135, 154, 172, 191, 204, 239, 248, 265, 294, 306, 307, 319, 377, 463, 481, 483, 547, 634, 720, 738, 860, 888], "ζ = 1/2": [62, 75, 87, 90, 93, 135, 149, 179, 191, 203, 245, 249, 265, 293, 301, 310, 315, 376, 462, 482, 482, 548, 634, 721, 736, 864, 886]}}, "density_of_states": {"bin_width_cm-1": 50, "percent_of_modes": [1, 8, 11, 12, 12, 8, 7, 8, 5, 7, 1, 1, 2, 4, 5, 2, 3, 5]}, "mean_frequency_cm-1": 361, "mean_frequency_by_element_cm-1": {"Sr": 130, "Nb": 261, "O": 432}, "debye_temperature_of_the_mean_frequency_K": 692, "widest_gap_cm-1": 0, "zero_point_energy_meV_per_atom": 67.1, "vibrational_free_energy_meV_per_atom": {"50 K": 67, "100 K": 65, "200 K": 55, "298 K": 37, "600 K": -53, "1000 K": -227}, "vibrational_entropy_J_per_K_mol_atoms": {"50 K": 1.5, "100 K": 5.5, "200 K": 13.8, "298 K": 20.7, "600 K": 35.5, "1000 K": 47.6}, "isochoric_heat_capacity_J_per_K_mol_atoms": {"50 K": 3.3, "100 K": 8.6, "200 K": 15.4, "298 K": 19.0, "600 K": 23.0, "1000 K": 24.2}, "isochoric_specific_heat_at_298_K_J_per_g_K": 0.462, "mean_on_site_force_constant_N_per_m": {"Sr": 111, "Nb": 573, "O": 227}, "rms_displacement_along_one_axis_at_298_K_Å": {"Sr": 0.098, "Nb": 0.068, "O": 0.096}, "rms_displacement_along_one_axis_at_0_K_Å": {"Sr": 0.043, "Nb": 0.033, "O": 0.059}, "rms_displacement_by_axis_at_298_K_Å": {"Sr": {"a": 0.122, "b": 0.08, "c": 0.086}, "Nb": {"a": 0.068, "b": 0.061, "c": 0.072}, "O": {"a": 0.096, "b": 0.097, "c": 0.098}}}, "measured": ["Measured on SrNb2O6 (P21/c): heat capacity 170.2 J/(mol K) (298.15 K).", "Measured on SrNb2O6 (P21/c): heat capacity 170.2 J/(mol K), or 18.91 J/(K·mol of atoms) (298.15 K).", "Measured on SrNb2O6 (P21/c): standard entropy 173.9 J/(mol K), or 19.32 J/(K·mol of atoms) (298.15 K, low-temperature heat capacity).", "Measured on SrNb2O6 (P21/c): standard entropy 173.9 J/(mol K) (298.15 K, low-temperature heat capacity)."], "ground_state": {"method": "r²SCAN", "program": "our DFT code", "energy_above_hull_meV_per_atom": 23, "magnetic_order": "none"}, "repeats": [{"of": "harmonic phonons", "report": ["VASP repeated the harmonic phonons with r²SCAN, on our DFT code's structure, at 9 of its 12 wavevectors, Γ among them. The other wavevectors have our DFT code's force constants, corrected by the difference between the codes. The Born charges and ε∞ are our DFT code's.", "Stability of the harmonic phonons in r²SCAN: no mode is imaginary at the wavevectors that were calculated, and the interpolation finds none between them, though it can miss a weak instability to a uniform strain.", "At Γ the optical modes are at 111, 124, 134, 151, 159, 191, 208, 214, 246, 265, 288, 305, 311, 321, 371, 465, 482, 483, 494, 635, 688, 742, 811 and 859 cm⁻¹. That is without the field of a longitudinal wave, with which the highest is 894 cm⁻¹. No mode elsewhere is higher.", "On the zone's boundary, where a wave doubles the cell, the lowest mode at each point is 52 cm⁻¹ at q = (1/2, 1/2, 1/2), 52 cm⁻¹ at q = (1, 0, 0), 55 cm⁻¹ at q = (1/2, 1/2, 0), 62 cm⁻¹ at q = (0, 0, 1/2) and 63 cm⁻¹ at q = (1, 0, 1/2). The softest has 72% of its kinetic energy on Sr and 23% on O. Sr moves furthest. Here q is in the reciprocal axes of the conventional cell.", "The spectrum has no gap wider than 6 cm⁻¹.", "The mean frequency is 361 cm⁻¹. By element it is 130 for Sr, 261 for Nb and 433 for O. At 298 K the root-mean-square displacement along one axis, averaged over all directions, is 0.098 Å for Sr, 0.068 Å for Nb and 0.096 Å for O.", "The zero-point energy is 67.1 meV per atom, and the vibrational free energy, with it, is 37 meV per atom at 298 K, −53 at 600 K and −227 at 1000 K. At 298 K the entropy is 20.7 and the heat capacity at constant volume 19.0 J/(K·mol of atoms), which is 76% of 3R. These leave out anharmonicity and thermal expansion.", "For this check both codes moved the atoms by about 0.025 Å, and not the first run's 0.003, so our test by energy that the electrons kept their state is looser. VASP's energy at rest isn't tested, since the codes' energies can't be compared. An instability that VASP would find at a wavevector that it didn't repeat can be missed.", "VASP repeated the forces on our DFT code's structure, and only at some wavevectors, by which our DFT code's were corrected at the rest."], "run_times": {"this_calculation": ["Our DFT code, r²SCAN single point, 80 runs: from 14 s (9 atoms, 96 k-points) to 29 s (18 atoms, 48 k-points) on 4 vCPUs (AMD EPYC), summing to 33 min.", "Our DFT code, r²SCAN single point, 37 runs: from 9 s (27 atoms, 32 k-points) to 38 s (54 atoms, 16 k-points) on 16 vCPUs (AMD EPYC), summing to 13 min.", "phonopy, phonon spectrum and thermal properties from given force constants (9 atoms): 5 s on 4 vCPUs (AMD EPYC)."]}}], "notes_on_the_results": {"notes": ["The zone's boundary is listed only where a wave doubles the cell. The softest mode there has 52% of its kinetic energy on Sr, 31% on Nb and 17% on O. Sr moves furthest.", "The spectrum has no gap wider than 6 cm⁻¹.", "The remaining notes are on the crystal's structure and ground state.", "The crystal lies 23 meV per atom above another structure of this formula, a measured one (COD 1530911) in space group P2_1/c."]}, "run_times": {"this_property": ["Our DFT code, r²SCAN single point, 81 runs: from 14 s (9 atoms, 96 k-points) to 40 s (18 atoms, 48 k-points) on 4 vCPUs (AMD EPYC), summing to 35 min.", "Our DFT code, r²SCAN single point, 66 runs: from 11 s (27 atoms, 32 k-points) to 2.0 min (54 atoms, 16 k-points) on 16 vCPUs, summing to 28 min.", "Our DFT code, r²SCAN DFPT permittivity and Born charges with their ground state (9 atoms, 72 k-points, further k-points of its own for the field's response): 9 s on 16 vCPUs (AMD EPYC).", "phonopy, phonon spectrum and thermal properties from given force constants (9 atoms): 5 s on 4 vCPUs (Intel Xeon).", "phonopy, phonon density of states from given force constants (9 atoms): 4 s on 4 vCPUs (Intel Xeon).", "phonopy, phonon dispersion from given force constants (9 atoms): 2 s on 4 vCPUs (Intel Xeon).", "Together these used 9.8 vCPU-hours."]}}